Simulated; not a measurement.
{"formula": "Na3In3CrO8", "space_group": "R-3m", "property": "magnetic ground state among collinear orders", "method": {"name": "r²SCAN+U (U = 1 eV on Cr)", "program": "dft", "known_error": "On oxides and halides with a U in our tests, it told rightly whether a magnet has a net moment or is an antiferromagnet in 158 of 184, missed measured ordered moments by 0.3 μB on average, and gave an order to 10 of 11 that really have none. Its competing phases and elements may have used any of our builds. Put on one zero, their energies agreed within 0.13 meV per atom in nine of ten, but about one magnetic run in fifty ended in another state."}, "notes": ["The moments are spins alone, and a site's is that within a sphere whose radius is about 0.4 of its atom's shortest bond.", "In our tests on oxides, the gap in r²SCAN with a U missed measured ones by 0.5 eV on average, and was about as often too wide as too narrow."], "caution": "Some of these results are doubtful; see the notes after them.", "values": {"magnetic_order": "antiferromagnetic", "kind_of_order_is_decided_in_this_method": true, "net_moment_μB_per_formula_unit": 0.0, "site_moments_μB": {"Cr": [1.76, -1.76]}, "list_of_orders": [{"order": "the ground state's order (spins opposed in 2/3 of the Cr–Cr pairs at 6.34 Å and 1/3 at 6.56 Å)", "energy_meV_per_magnetic_atom": -1.7}, {"order": "spins opposed in 2/3 of the Cr–Cr pairs at 6.34 Å and 2/3 at 6.56 Å", "energy_meV_per_magnetic_atom": -1.5}, {"order": "parallel spins", "energy_meV_per_magnetic_atom": 0}, {"order": "spins opposed in none of the Cr–Cr pairs at 6.34 Å and all at 6.56 Å", "energy_meV_per_magnetic_atom": 0.7}]}, "structure": {"cell": {"a": 6.34, "c": 16.322}, "sites": [["Na", "9d", 0.5, 0, 0.5], ["In", "9e", 0.5, 0, 0], ["Cr", "3a", 0, 0, 0], ["O", "6c", 0, 0, 0.2628], ["O", "18h", 0.1496, 0.8504, 0.0652]], "relaxed_in": "r²SCAN+U (U = 1 eV on Cr)", "starting_structure": "a calculated one from the Alexandria database"}, "ground_state": {"method": "r²SCAN+U", "program": "dft", "energy_above_hull_meV_per_atom": 82}, "notes_on_the_results": {"notes": ["By their coarse meshes of k-points, the list's energies can be several meV off.", "Spins are opposed in 2/3 of the Cr–Cr pairs at 6.34 Å and in 1/3 at 6.56 Å. The spins form alternating (101) layers, 5.2 Å apart. With its spins parallel, the net moment is 2.00 μB per formula unit, which counts the spin outside the spheres too.", "This is the lowest state found from five collinear starts. The list's distances and energies, per Cr, are from rougher runs with fewer k-points, on the structure relaxed from parallel spins. With the full k-points, and relaxed only where that promised a gain, this state lies 1.7 meV per Cr below parallel spins. Relaxing this order promised next to no gain, so its structure is the one to which the parallel start relaxed. The list leaves out the state without moments, which lies at +1944.", "The electrons with a U may settle in several states, and this is the lowest that a search found in this cell."]}}